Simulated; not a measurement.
{"formula": "CaMgNbO4F", "space_group": "C2/c", "property": "effective masses", "method": {"name": "r²SCAN without spin–orbit coupling or phonons, as the bare bands' conductivity masses, averaged over each edge's carriers at 300 K", "program": "The DFT code and BoltzTraP2 26.3.1", "known_error": "We have no test on bands as narrow as its holes', whose masses depend strongly on the functional, and whose real carriers often hop as small polarons, while in our tests the electrons' masses of 12 semiconductors were 8% off HSE06's."}, "notes": ["A carrier's mass is the harmonic mean over directions.", "The distance to the next band is the least at one k-point, among the states within 0.1 eV of the edge.", "Coordinates of k are in the reciprocal axes of the conventional cell.", "The remaining notes are on the crystal's structure and ground state.", "In a wide-gap oxide of Ti, V, Nb, Ta, Mo or W, the gap in r²SCAN is typically 0 to 15% below the measured edge of absorption, by our tests."], "values": {"electron_mass_mₑ": 0.78, "electron_masses_by_direction_mₑ": {"at 5° from c": 0.62, "at 5° from the normal to the bc plane": 0.88, "along b": 0.91}, "electron_density_of_states_mass_mₑ": 0.75, "effective_density_of_conduction_states_at_300_K_per_cm3": 1.6e+19, "conduction_bottom_at": "Γ", "distance_to_the_next_conduction_band_eV": 0.32, "hole_mass_mₑ": 5.5, "hole_masses_by_direction_mₑ": {"at 11° from the normal to the bc plane": 2.5, "at 11° from c": 10, "along b": 17}, "hole_density_of_states_mass_mₑ": 12, "effective_density_of_valence_states_at_300_K_per_cm3": 9.9e+20, "valence_top_at": "near k = (0, 0.26, 0)", "distance_to_the_next_valence_band_eV": 0.0}, "structure": {"cell": {"a": 6.978, "b": 9.179, "c": 7.374, "beta": 115.82}, "sites": [["Ca", "4e", 0, 0.3241, 0.25], ["Mg", "4a", 0, 0, 0], ["Nb", "4e", 0, 0.6857, 0.25], ["O", "8f", 0.1208, 0.2071, 0.6117], ["O", "8f", 0.1914, 0.4411, 0.9292], ["F", "4e", 0, 0.0777, 0.25]], "relaxed_in": "r²SCAN", "starting_structure": "a calculated one from the Open Quantum Materials Database"}, "ground_state": {"method": "r²SCAN", "program": "dft", "energy_above_hull_meV_per_atom": 61, "magnetic_order": "none"}, "notes_on_the_results": {"notes": ["The valence band comes within 0.02 eV of its top at Γ too."]}, "run_times": {"this_property": ["r²SCAN single point with band energies, 5 runs (16 atoms, 45 k-points): from 9 s (bands at 88 k-points) to 16 s (bands at 320 k-points) on 16 vCPUs (AMD EPYC), summing to 61 s.", "r²SCAN single point with band energies (16 atoms, 45 k-points, bands at 1 k-point): 6 s on 4 vCPUs (AMD EPYC).", "BoltzTraP2, band interpolation and Boltzmann transport (16 atoms, 10 bands, 469 irreducible k-points): 10 s on 4 vCPUs (AMD EPYC).", "Together these used 17 vCPU-minutes."]}}